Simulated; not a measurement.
{"formula": "CuAlSeS", "space_group": "Cc", "property": "band gap", "method": {"name": "HSE06, without phonons or spin–orbit coupling, but for the values that name the coupling", "program": "dft", "known_error": "In our tests on 80 compounds of Cu or Ag, HSE06 missed the measured gap by 0.35 eV on average, and was usually too narrow."}, "values": {"band_gap_eV": 2.69, "gap_type": "direct", "valence_top_at": "Γ", "conduction_bottom_at": "Γ", "least_direct_gap_eV": 2.69, "band_gap_with_spin_orbit_eV": 2.68}, "structure": {"cell": {"a": 7.699, "b": 7.698, "c": 6.584, "beta": 125.29}, "sites": [["Cu", "4a", 0, 0.1403, 0], ["Al", "4a", 0.0209, 0.3812, 0.5003], ["Se", "4a", 0.1401, 0.1245, 0.7501], ["S", "4a", 0.1361, 0.3801, 0.2506]], "relaxed_in": "r²SCAN", "starting_structure": "a calculated one from the Open Quantum Materials Database"}, "ground_state": {"method": "r²SCAN", "program": "dft", "energy_above_hull_meV_per_atom": 5, "band_gap_eV": 1.88, "magnetic_order": "none"}, "notes_on_the_results": {"notes": ["The gap with spin–orbit coupling is HSE06's, less the 0.01 eV that the coupling takes from the gap in r²SCAN on this structure."]}, "run_times": {"this_property": ["HSE06 single point with band energies (8 atoms, 60 k-points, bands at 1 k-point): 24 s on 16 vCPUs (AMD EPYC).", "r²SCAN+SOC single point with band energies (8 atoms, 60 k-points, with a search for the band edges over many further k-points): 23 s on 16 vCPUs (AMD EPYC).", "Together these used 13 vCPU-minutes.", "Of these, the runs added for a study of the band edges with spin–orbit coupling (methods run: r²SCAN+SOC) used 6.1 vCPU-minutes.", "A calculation may also rest on runs that weren't added for it."]}}